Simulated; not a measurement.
{"formula": "YFeRuB2", "space_group": "I-4m2", "property": "magnetic ground state among collinear orders", "method": {"name": "r²SCAN", "program": "dft", "known_error": "On metals of V to Ni other than oxides and halides in our tests, it told rightly whether a magnet has a net moment or is an antiferromagnet in 82 of 96, made strong magnets' net moments 14% too large on average, and gave moments to 13 of 22 that have no magnetic order. Its competing phases and elements may have used any of our builds. Put on one zero, their energies agreed within 0.13 meV per atom in nine of ten, but about one magnetic run in fifty ended in another state."}, "notes": ["The moments are spins alone, and a site's is that within a sphere whose radius is about 0.4 of its atom's shortest bond.", "Moments that are too large can reverse the polarisation's sign, as they do in iron.", "r²SCAN puts the magnetic metals Cr, Fe and Co too low in energy beside many of their compounds, so one that has been made can seem unstable, most of all where that element is among its competing phases.", "In our tests r²SCAN made most magnetic metals' net moments too large, a few by over half. A weak moment can be several times too large, and even a large one may not be real."], "caution": "Some of these results are doubtful; see the notes after them.", "structure": {"cell": {"a": 3.638, "c": 9.846}, "sites": [["Y", "2a", 0, 0, 0], ["Fe", "2c", 0, 0.5, 0.25], ["Ru", "2d", 0, 0.5, 0.75], ["B", "4e", 0, 0, 0.3638]], "relaxed_in": "r²SCAN", "starting_structure": "a calculated one from the Alexandria database"}, "values": {"magnetic_order": "ferromagnetic", "kind_of_order_is_decided_in_this_method": true, "net_moment_μB_per_formula_unit": 2.09, "magnetisation_T": 0.37, "site_moments_μB": {"Y": -0.06, "Fe": 2.2, "Ru": 0.15, "B": -0.08}, "spin_polarisation_at_fermi_level_percent": -27, "list_of_orders": [{"order": "parallel spins", "energy_meV_per_magnetic_atom": 0}, {"order": "spins opposed in none of the Fe–Fe pairs at 3.64 Å and half at 5.55 Å", "energy_meV_per_magnetic_atom": 17.4}, {"order": "spins opposed in none of the Fe–Fe pairs at 3.64 Å and all at 5.55 Å", "energy_meV_per_magnetic_atom": 29}, {"order": "spins opposed in all of the Fe–Fe pairs at 3.64 Å and half at 5.55 Å", "energy_meV_per_magnetic_atom": 130}]}, "ground_state": {"method": "r²SCAN", "program": "dft", "energy_above_hull_meV_per_atom": 94}, "notes_on_the_results": {"notes": ["By their coarse meshes of k-points, the list's energies can be several meV off.", "The polarisation is averaged over about 0.1 eV, and is negative since it favours the minority spin.", "This is the lowest state found from ten collinear starts. The list's distances and energies, per Fe, are from rougher runs with fewer k-points, on the structure relaxed from parallel spins. With the two compared states relaxed and with the full k-points, the best other state of short period (spins opposed in none of the pairs at 3.64 Å and all at 5.55 Å) lies 26 meV per Fe higher. An order that turns over less often, as with two layers up and two down, or unevenly, as with one spin in four, lies closer to parallel spins, at +17.1 meV per Fe with the full k-points, but isn't counted as the best other state. The list leaves out further states, from +151 up."]}}